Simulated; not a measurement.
{"fragment": "NiHCl", "formula": "NiHCl", "face": "NiAl(110)", "about": "Part of a network of reactions for the thermal atomic layer deposition of NiAl on itself. The slab was cut from the crystal at rev-vdW-DF2's lattice (a = 2.881 Å), and is 6.2 Å thick, with its lowest 50% of atoms held and Al and Ni outermost. In rev-vdW-DF2 it had the lowest surface energy of 8 endings of 5 low-index faces that aren't polar, each in its smallest cell, at chemical potentials midway between those of the film's equilibria with its two neighbouring solids. In rev-vdW-DF2's tests of this slab with Cl, CO and an adatom, a finer k-mesh than the energies' moved an energy of adsorption by up to 0.02 eV (1.2%), a wider cell (where the site was the same) by 0.01 eV (1.1%), and more held layers by 0.04 eV (2.9%), where the percentages are of those energies' mean size.", "method": "Plane-wave PAW DFT. rev-vdW-DF2 made the structures and vibrations, from starts that learned potentials proposed, and r²SCAN+rVV10, optB88-vdW and RPBE are single points on those structures. optB88-vdW is close kin to rev-vdW-DF2, so their agreement shows little, and RPBE has no dispersion, so it binds large fragments too weakly. A star marks what is adsorbed. Each fragment is alone in its cell on a clean face, where a film that grows is crowded and rough. Energies are electronic, with no zero-point energy unless they say so. The slab is Al32Ni32, with its lowest 32 atoms held, in a cell of 0.94 nm² by 22.5 Å, with a dipole correction. Its k-mesh is 2×2 shifted for structures and 3×3 for energies, which are extrapolated from a Gaussian smearing of 0.2 eV. Each energy had a search for lower electronic states. rev-vdW-DF2's also tested for a magnet, and the other methods have spin only where it found one. Free molecules and solids were relaxed in rev-vdW-DF2 too, in cells and meshes of their own, and each method has one cutoff for them and the slab. Atoms count as bonded within 1.22 times the sum of their covalent radii plus 0.1 Å, and hollows of different stacking aren't told apart. Wavenumbers are with the slab held still, so by the reduced mass the stretch of a bond to one of its atoms is too low, by up to about half where that atom is much the lighter.", "search": "The learned potential PET-MAD relaxed 40 starts, which were made by docking it at random sites. It then tried 16 changes to the lowest. Another learned potential relaxed 96 more starts. DFT relaxed 4 of the proposed structures.", "known_errors": ["Against 9 binding energies of H, O and small molecules on Ru, Rh and Ir, derived from measurements, the mean absolute error was 0.33 eV (29% of the mean size) in rev-vdW-DF2, 0.49 (43%) in r²SCAN+rVV10, 0.33 (29%) in optB88-vdW and 0.29 (25%) in RPBE. In rev-vdW-DF2, all of them were too strong. RPBE's error is mostly that of NH₃ and two alkanes, which it binds too weakly or not at all. In rev-vdW-DF2, 7 differences between them of over 0.2 eV (0.61 on average) were 25% off, and 100% had the right sign. So rev-vdW-DF2 missed our pass mark (0.2 eV and 25%, with differences under 50% off and 85% right in sign). Trends between faces are barely tested. No measured case had a halogen, a precursor or a large ligand, or was on Mo or a compound.", "In all 26 whole reactions that were checked against tabulated enthalpies (of metal halides, carbonyls and RuO₄), all four methods put the way from the gaseous precursor to the film too far uphill, by a mean 1.6 to 1.9 eV a molecule (47% to 57% of the mean size). Their spread doesn't show this error, and how it's shared among the steps is unknown.", "A random 75 early fragments were searched again, about three times as hard and from another seed. In rev-vdW-DF2 that found a state over 0.1 eV lower (3% of a mean formation energy) in 6 of them, by at most 0.8 eV. The larger ones among them had had about 50 to 65 starts on PET-MAD, where later ones have 112."], "formation_energy_eV": {"reaction": "Ni(solid) + HCl(g) → NiHCl*", "rev-vdW-DF2": -0.91, "r²SCAN+rVV10": -0.97, "optB88-vdW": -0.97, "RPBE": -0.51, "range": "0.46 eV, 55% of their mean size (0.06 eV without RPBE)", "signs": "agree"}, "in_rev-vdW-DF2": {"bonded": "Ni to 2 Al and 2 Ni; Cl to 1 Ni; H to 1 Ni", "bonds_to_the_slab_Å": {"Ni1–Al(s)": [2.31, 2.31], "Ni1–Ni(s)": [2.48, 2.75], "Cl2–Ni(s)": [2.42], "H3–Ni(s)": [1.63]}, "own_bonds_Å": {"Ni1–Cl2": 2.14, "Ni1–H3": 1.58}, "bader_charge_e": -1.14, "bader_charges_e": {"Ni1": -0.39, "Cl2": -0.51, "H3": -0.23}, "work_function_eV": {"clean": 4.89, "with_it": 5.09}, "d_band_centre_of_the_bonded_atoms_when_clean_eV": -1.53, "largest_move_of_a_slab_atom_Å": 0.2, "wavenumbers_cm-1": "63 88 137 161 196 342 425 1290 1383", "poses_and_their_eV_above_it_on_the_structures_mesh": [["Ni to 2 Al and 2 Ni; Cl to 1 Ni; H to 1 Ni", 0.0], ["Ni to 2 Al and 2 Ni; Cl to 1 Al; H to 1 Ni", 0.03], ["Ni to 2 Al and 2 Ni; Cl to 1 Ni; H to 1 Ni", 0.1]], "structure_Å": "Ni1 0.00 0.00 1.61; Cl2 -1.62 1.14 2.42; H3 1.29 -0.91 1.54; Al(s) -1.07 -1.15 -0.08; Al(s) 0.73 1.39 -0.08; Ni(s) 1.49 -1.05 -0.07; Ni(s) -1.83 1.29 0.02"}, "run_times": ["a search for a fragment's poses with the learned potential PET-MAD (67 atoms): 96 s on 16 vCPUs (AMD EPYC).", "relaxations with a learned potential, and not DFT (67 atoms): 14 s on one shared H100.", "rev-vdW-DF2 relaxation of a slab, 5 runs (64 to 67 atoms): 23 to 82 s each on 16 vCPUs (AMD EPYC).", "rev-vdW-DF2 single point on a slab, with a search for lower electronic states, 4 runs (64 to 67 atoms): 11 to 167 s each on 16 vCPUs (AMD EPYC).", "r²SCAN+rVV10 single point on a slab, with a search for lower electronic states, 2 runs (64 to 67 atoms): 71 to 107 s each on 16 vCPUs (AMD EPYC).", "optB88-vdW single point on a slab, with a search for lower electronic states, 2 runs (64 to 67 atoms): 18 to 47 s each on 16 vCPUs (AMD EPYC).", "RPBE single point on a slab, with a search for lower electronic states, 2 runs (64 to 67 atoms): 17 to 27 s each on 16 vCPUs (AMD EPYC).", "rev-vdW-DF2 force constants of an adsorbate by finite differences in the DFT code (67 atoms): 154 s on 16 vCPUs (AMD EPYC)."]}